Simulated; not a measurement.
{"formula": "RbTlSnTe2", "space_group": "C2/m", "property": "Mössbauer parameters", "of": {"nucleus": "119Sn"}, "method": {"name": "r²SCAN+rVV10", "program": "dft", "known_error": "In our tests its isomer shifts missed 27 measured ones by 0.12 mm/s on average, and its splittings were typically a quarter off, and too large for tin(II)."}, "notes": ["The parameters are for atoms at rest. Velocities are for the γ ray of 23.87 keV. The splitting has the sign of eQVzz, for the excited level's tabulated quadrupole moment Q of −132 mb (Stone, IAEA, INDC(NDS)-0833, 2021).", "The isomer shift is against CaSnO₃ or SnO₂, from the density at the nucleus by a straight line that is fitted to the measured shifts of 27 sites. How well it ranks similar crystals hasn't been tested.", "Spin–orbit coupling is left out, which can move the gradients at and beside Tl, Sn and Te. In our tests it moved some heavy elements' by next to nothing, and Bi's in Bi₂Se₃ by over half."], "caution": "The crystal's structure or ground state is in some doubt; see the notes after the results.", "values": {"sites": {"Sn": {"isomer_shift_mm_per_s": 2.96, "quadrupole_splitting_mm_per_s": 1.54, "Vzz_1e21_V_per_m2": -18.5, "asymmetry": 0.15, "Vzz_axis": "along a"}}}, "structure": {"cell": {"a": 19.105, "b": 4.731, "c": 9.446, "beta": 112.62}, "sites": [["Rb", "4i", 0.0951, 0, 0.2708], ["Tl", "4i", 0.2649, 0, 0.8132], ["Sn", "4i", 0.4338, 0, 0.3186], ["Te", "4i", 0.1163, 0, 0.8987], ["Te", "4i", 0.3164, 0, 0.4287]], "relaxed_in": "r²SCAN+rVV10", "starting_structure": "a calculated one from the Alexandria database"}, "ground_state": {"method": "r²SCAN+rVV10", "program": "dft", "energy_above_hull_meV_per_atom": 83, "magnetic_order": "none"}, "notes_on_the_results": {"notes": ["By Löwdin's projections, Sn's valence shell holds 1.75 s and 2.16 p electrons, of which the p orbital along the axis of Vzz holds 0.84 electrons, and the two across it 0.66 each on average. These counts move charge from anions to cations, so they compare only between sites with like neighbours, and to about 0.03 electron. In our tests an imbalance of under 0.2 electron followed the gradient poorly. In a few test crystals an s electron was worth about +3.6 mm/s of shift, and a p electron −0.4.", "The remaining notes are on the crystal's structure and ground state.", "The crystal's relaxation moved far from the starting structure.", "In r²SCAN+rVV10, a gap as narrow as this crystal's is often half the real one, or less."]}, "run_times": {"this_property": ["r²SCAN+rVV10 single point with electric field gradients (10 atoms, 108 k-points): 15 s on 16 vCPUs (Intel Xeon).", "r²SCAN+rVV10 single point (10 atoms, 108 k-points): 19 s on 16 vCPUs (Intel Xeon).", "Together these used 9.1 vCPU-minutes."]}}